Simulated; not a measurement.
{"formula": "HgAl2Se4", "space_group": "I-4", "property": "point defect", "of": {"defect": "Al on Hg's site"}, "method": {"name": "DD-RSH-CAM supercell at one k-point, with the atoms held where r²SCAN left them after a search in PBEsol, and corrected for its size", "program": "VASP 6.6.1, with our DFT code for the band gap and the permittivities, and pydefect 0.10.1 for the correction"}, "notes": ["Charges from +1 to −1 were calculated, in a supercell of 56 atoms whose images lie 11.6 Å apart. There, at one mean-value k-point, away from Γ, VASP relaxed eleven defect structures with PBEsol, and then, with r²SCAN, the best at each charge that the defect held. A relaxation stops, often at its first step in the second functional, once it is predicted to gain under 4 meV more in the first or 8 meV in the second, and that gain is counted. One that runs out of steps may have up to 50 meV left. The size correction (after Kumagai and Oba) uses a static permittivity of 10.0 to 11.5 by axis.", "Only the nearest neighbours are listed, so longer bonds may be left out.", "A shallow level's depth isn't the hybrid's own, since the model takes its mass and permittivity from the study in r²SCAN.", "The remaining notes are on the crystal's structure and ground state.", "The gap in r²SCAN is typically 20 to 30% too narrow, by our tests.", "With spin–orbit coupling a gap in r²SCAN is usually too narrow, so it needn't be nearer the real one than the gap without."], "caution": "The crystal's structure or ground state is in some doubt; see the notes after the results.", "structure": {"cell": {"a": 5.811, "c": 10.819}, "sites": [["Hg", "2a", 0, 0, 0], ["Al", "2b", 0, 0, 0.5], ["Al", "2c", 0, 0.5, 0.25], ["Se", "8g", 0.2279, 0.2307, 0.6377]], "relaxed_in": "r²SCAN", "starting_structure": "a measured one from the Crystallography Open Database"}, "values": {"host_band_gap_eV": 2.9, "stable_charges": [1, 0], "further_charges_may_be_stable": true, "transition_levels": [{"charges": "+1/0", "above_valence_band_eV": 2.88, "below_conduction_band_eV": 0.02, "kind": "shallow donor"}]}, "ground_state": {"method": "r²SCAN", "program": "our DFT code", "energy_above_hull_meV_per_atom": 0, "magnetic_order": "none"}, "notes_on_the_results": {"notes": ["VASP then ran DD-RSH-CAM on two of the defect's structures and on the perfect cell, with the atoms held. Those are the states that were stable in r²SCAN or might become so, and the hybrid hasn't tested any other charge. The valence-band top is the perfect cell's highest level, moved by r²SCAN's step from its k-point to the true top, and the gap of 2.9 eV is DD-RSH-CAM's by our DFT code. These values leave out spin–orbit coupling, which narrows the ground state's gap by 0.12 eV. DD-RSH-CAM's share of exact exchange falls from 100% at short range to 16% at long range, which is the inverse of the crystal's electronic permittivity, and is half way between at 0.4 Å.", "As the Fermi level rises through the gap, the defect's charge goes from +1 to 0. (+1/0) is shallow: no deeper state of its electron was found, and a hydrogen-like model with a calculated band mass of 0.21 free-electron masses binds it by roughly 0.024 eV. No negative state was found to be stable in the gap (but no starting structure put a second electron into the first one's distortion).", "Counting from the valence-band top, the study from r²SCAN's energies, in HSE06's gap of 2.4 eV, has (+1/0) at 2.37 eV. That puts (+1/0) 0.04 eV below HSE06's conduction-band bottom. That study's energy at a charge of 0 isn't plain r²SCAN's, whose self-interaction tends to spread a carrier. The trapped electron's energy is taken from its orbital, as calculated in the same structure without that carrier. Not all of that study's levels are settled.", "At a charge of +1, it has 4 Se at 2.44 Å, where Hg had 4 Se at 2.68 Å.", "At a charge of −1 the extra electrons spread widely from each of the search's usual starting structures that settled in PBEsol, whose conduction band lies too low. So four distorted starting structures were relaxed again at a k-point where that band lies 0.45 eV higher. The lowest structure that kept those electrons localised was relaxed in r²SCAN at the usual k-point, and kept them there too.", "The remaining notes are on the crystal's structure and ground state.", "Learned potentials relaxed some other structures of this formula and put them higher, and DFT didn't calculate them, so one may still be lower."], "on_the_method": {"known_error": "This sort of defect wasn't checked systematically, but donors' levels deeper than 0.1 eV were 0.4 eV from measured ones on average, and anion vacancies' 0.2 eV."}}, "run_times": {"this_property": ["Our DFT code, r²SCAN DFPT permittivity and Born charges with their ground state (7 atoms, 75 k-points, 7×7×7 k-mesh for the density and further k-points of its own for the field's response): 35 s on 16 vCPUs (AMD EPYC).", "Our DFT code, RPA@r²SCAN dielectric matrix at one q-point with its ground state (7 atoms, 4 k-points, 762 empty bands, 150 eV screening cutoff): 10 s on 16 vCPUs (Intel Xeon).", "Our DFT code, DD-RSH-CAM single point (7 atoms, 4×4×4 k-mesh): 27 s on 16 vCPUs (Intel Xeon).", "Our DFT code, DD-RSH-CAM's screened stand-in single point with band energies (7 atoms, 4×4×4 k-mesh, bands at 1 k-point): 48 s on 16 vCPUs (Intel Xeon).", "Our DFT code, r²SCAN single point (7 atoms, 4×4×4 k-mesh): 8 s on 4 vCPUs (Intel Xeon).", "Our DFT code, HSE06 single point with band energies (7 atoms, 4×4×4 k-mesh, bands at 1 k-point): 36 s on 16 vCPUs (Intel Xeon).", "Our DFT code, r²SCAN single point with band energies (7 atoms, 5×5×5 k-mesh, bands at 4 k-points): 9 s on 4 vCPUs (Intel Xeon).", "Our DFT code, r²SCAN DFPT Γ-point phonons, permittivity and Born charges with their ground state (7 atoms, 75 k-points, 7×7×7 k-mesh for the density and further k-points of its own for the field's response): 49 s on 16 vCPUs (AMD EPYC).", "pydefect, finite-size charge corrections, 15 runs: 2 to 3 s each on 4 vCPUs, summing to 32 s.", "Its runs, timed or not, include those on the perfect crystal, and the semilocal search for the defect's structures."]}}